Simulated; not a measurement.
{"property": "migration barrier of a dopant or an impurity", "host": "La2O3", "host_structure": "hexagonal", "guest": "H", "defect": "interstitial H", "charge": 1, "unpaired_electrons": 0, "choice_of_charge": "A rough first look in r²SCAN tried the charges +1 and −1. This one was taken as the lowest of those over part of the gap. It needn't be the stable one at a given Fermi level.", "definition": "The highest point of the lowest path that was found on which the guest can travel without end in at least one direction, counted from the defect's lowest form (a form is a relaxed local minimum), at a fixed charge and spin. As for diffusion in equilibrium, the path needn't pass through that form, though a guest that starts there has to get out of it first. The guest may take a host atom's site while that atom stays beside it (within 3.3 Å for the lowest form, unless the path has a lower one, and about 4.7 Å on the way, or 0.3 Å more in the larger cell). It leaves out the energy to form the defect, and any trapping at others.", "method": "Plane-wave PAW DFT in our DFT code, on the host's r²SCAN lattice, with the supercell fixed and all atoms free. Forms were relaxed from many starts and joined by climbing-image elastic bands, in r²SCAN at 420 eV, in 90 sites with one mean-value k-point. The search then went on from its low forms and hops in 240 sites with the Γ point. In all it took 111 relaxations and 113 bands in r²SCAN. r²SCAN's barrier is from single points on the deciding structures, at 520 eV with one mean-value k-point. HSE06's adds to each of those the change from r²SCAN to HSE06 in the 90-site cell, where both relaxed the forms and the bands. HSE06 had no search of its own. The barrier has no spin polarisation. Single points at 420 eV, with the searches' k-points, then tested the lowest form and the highest saddle against r²SCAN's triplet and, if that lay under 2.5 eV above, against a start with opposite spins. Warnings about magnetism can come from those. A charged cell has a uniform background, and no correction, which would nearly cancel in a barrier. There is no zero-point, thermal, spin–orbit or added dispersion term.", "known_errors": "Against measured barriers of interstitials, r²SCAN missed 13 in covalent semiconductors, mostly silicon, by 0.11 eV on average (at worst 0.75 too low); 5 of H, Li and He in TiO₂, SnO₂ and In₂O₃ by 0.42 eV on average (at worst 1.15 too low); and 10 loosely measured ones, most in nitrides, by 0.43 eV on average (at worst 1.15 too low). HSE06 did about as well. None was of a halogen or in HfO₂, ZrO₂ or Al₂O₃, and a measured barrier can include trapping or be along a harder direction. The search can miss a lower form or path. A second one, with other random starts and twice the effort, moved 3 of 97 barriers by over 0.1 eV. VASP, on the same structures, came within 0.02 eV of 18 r²SCAN barriers of closed-shell defects in hosts with a gap, on average, and 0.11 at worst.", "migration_barrier_eV": {"r2SCAN": 0.45, "HSE06": 0.51}, "r2SCAN_barrier_is_for_travel": "within the (0 0 1) plane", "directions": {"about": "These are r²SCAN's as relaxed, and those by extent count from form A. Directions and planes are in the conventional cell, and stand for their equivalents, which together may span more dimensions than one path does. All but the lowest had a lighter search, and so are upper bounds.", "r2SCAN_barriers_by_extent_of_travel_eV": {"within the (0 0 1) plane": 0.44, "in all three dimensions": 0.63}}, "path": {"about": "Structures and energies here are r²SCAN's as relaxed, before the final single points, and energies count from form A. A letter stands for all of a form's copies by symmetry, and a hop may be taken either way. Up to five of the lowest forms are listed, with those on the path. Other atoms than those named may lie well off their sites.", "forms": {"A": {"r2SCAN_energy_eV": 0.0, "is": "H 0.9 Å from a site of O. Nearest to the guest are 1 O at 0.97 Å."}, "B": {"r2SCAN_energy_eV": 0.01, "is": "H 0.9 Å from a site of O. Nearest to the guest are 1 O at 0.96 Å."}, "C": {"r2SCAN_energy_eV": 0.36, "is": "H between the sites. Nearest to the guest are 1 O at 1.01 Å and 1 O at 1.56 Å."}, "D": {"r2SCAN_energy_eV": 0.43, "is": "H between the sites. Nearest to the guest are 1 O at 1.02 Å and 1 O at 1.64 Å."}}, "hops": [{"hop": 1, "between": ["C", "C"], "largest_moves": "H by 0.7 Å", "r2SCAN_energies_along_it_eV": [0.36, 0.38, 0.44, 0.38, 0.36], "is_the_highest": true}, {"hop": 2, "between": ["C", "C"], "largest_moves": "H by 1.5 Å", "r2SCAN_energies_along_it_eV": [0.36, 0.43, 0.44, 0.41, 0.36]}], "a_sequence_of_hops_that_repeats": [1, 2], "at_the_highest_saddle": "Nearest to the guest are 2 O at 1.21 Å.", "r2SCAN_top_of_the_lowest_path_found_that_passes_through_A_as_relaxed_eV": 0.5}, "r2SCAN_as_relaxed_by_sites_in_the_supercell_eV": {"90": 0.45, "240": 0.44, "90, for the larger cell's form and saddle": 0.44}, "structures": {"about": "The cells are the host's r²SCAN ones. The atoms are those within 4.5 Å of the guest, in Å from it, as r²SCAN relaxed them. The saddle needn't lie beside the lowest form.", "space_group": "P-3m1 (164)", "conventional_cell_ang": [[3.936, 0.0, 0.0], [-1.968, 3.408, 0.0], [0.0, 0.0, 6.124]], "supercell_ang": [[15.743, 0.0, 0.0], [-7.872, 13.634, 0.0], [0.0, 0.0, 18.372]], "lowest_form": ["H 0.00 0.00 0.00", "O 0.52 0.30 0.76", "O -1.33 -0.77 -1.24", "La 0.53 -2.21 -0.84", "La -1.65 1.56 -0.84", "La -1.54 -0.89 2.25", "O 0.44 2.52 -1.44", "O 2.40 -0.87 -1.44", "La 2.47 1.43 -0.84", "La 0.46 2.59 2.24", "La 2.47 -0.90 2.24", "O -1.50 1.39 2.85", "O 0.46 -1.99 2.85", "O -3.51 0.32 0.70", "O -1.48 -3.20 0.70", "O -1.56 1.43 -3.24", "O 0.46 -2.07 -3.24", "O 2.39 1.38 2.84", "La -3.43 -1.98 -0.77", "O 2.41 -3.18 0.67", "O -1.55 3.67 0.67", "La -1.45 -0.84 -3.88", "O 2.43 1.40 -3.25", "O 2.42 3.67 0.70", "O 4.40 0.26 0.70"], "highest_saddle": ["H 0.00 0.00 0.00", "O 0.00 -0.95 0.75", "O 0.00 0.95 -0.75", "La 0.00 -1.29 -1.85", "La 0.00 1.29 1.85", "O 1.94 -2.29 -0.94", "O 1.94 2.29 0.94", "O -1.94 -2.29 -0.94", "O -1.94 2.29 0.94", "La 1.94 -2.24 1.51", "La 1.94 2.24 -1.51", "La -1.94 -2.24 1.51", "La -1.94 2.24 -1.51", "O 1.95 0.00 -3.07", "O -1.95 0.00 3.06", "O -1.95 0.00 -3.06", "O 1.95 0.00 3.07", "O 3.92 -1.14 0.88", "O 3.92 1.14 -0.88", "O -3.92 -1.14 0.88", "O -3.92 1.14 -0.88", "La 3.93 -1.14 -1.57", "La 3.93 1.14 1.56", "La -3.93 -1.14 -1.57", "La -3.93 1.14 1.56", "O 0.00 3.26 -2.98", "O 0.00 -3.26 2.98"]}, "warnings_in_any_run_including_those_set_aside": {"cutoff_below_recommended": "The cutoff of 420 eV is below the recommended 500 eV.", "barrier_in_doubt": "The path is highest at an end point, so it has no barrier, to the accuracy of force_tolerance.", "neb_end_point": "The first end point is at least 0.016 eV higher than another geometry on the same side of the energy maximum, so the barrier from this end point is underestimated.", "lost_moment": "An atom or the cell lost its initial magnetic moment."}, "run_times": ["a first look at one charge, with several r²SCAN relaxations side by side, in our DFT code (91 atoms): 299 s on 16 vCPUs (AMD EPYC).", "a stretch of the search, which is many r²SCAN relaxations and elastic bands, in our DFT code, 6 runs (91 to 241 atoms): 512 to 6,699 s each on 16 vCPUs (AMD EPYC).", "r²SCAN single point, in our DFT code, 2 runs (91 atoms): 31 to 35 s each on 16 vCPUs (AMD EPYC).", "r²SCAN single point, at the higher cutoff and on the finer mesh, in our DFT code, 5 runs (241 atoms): 146 to 197 s each on 16 vCPUs (AMD EPYC).", "relaxations in r²SCAN and then in HSE06, in our DFT code (91 atoms): 117 s on 16 vCPUs (AMD EPYC).", "elastic bands in r²SCAN and then in HSE06, with their ends' relaxations, in our DFT code, 4 runs (91 atoms): 520 to 918 s each on 16 vCPUs (AMD EPYC).", "HSE06 single point, in our DFT code (91 atoms): 99 s on 16 vCPUs (AMD EPYC).", "r²SCAN single points that test a closed shell against spin-polarised states, in our DFT code, 3 runs (91 to 241 atoms): 95 to 309 s each on 16 vCPUs (AMD EPYC)."]}